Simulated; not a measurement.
{"formula": "TlRhMo2O8", "space_group": "P-3m1", "property": "band gap", "method": {"name": "HSE06, without phonons or spin–orbit coupling, but for the values that name the coupling", "program": "dft", "known_error": "In our tests on 13 compounds of Ru, Rh or Os without moments, to which it gave under 2.3 eV, HSE06's gap was always wider than the measured one, by 0.35 eV on average."}, "notes": ["If this gap lies between the filled and the empty d levels of Rh, excitations within that shell can absorb light far below it.", "HSE06's band edges were sought on its k-mesh, at points where the ground state's bands lie at or near their edges, and where its own levels pointed to a narrower gap. So a place that symmetry doesn't fix is usually taken from those bands, and is only rough.", "The change that spin–orbit coupling makes to the gap is from HSE06 made self-consistent with it.", "Coordinates of k are in the reciprocal axes of the conventional cell."], "values": {"band_gap_eV": 3.43, "gap_type": "indirect", "valence_top_at": "Γ", "conduction_bottom_at": "near k = (0.17, 0.17, 0.5)", "least_direct_gap_eV": 3.56, "least_direct_gap_at": "near k = (0.17, 0.17, 0)", "band_gap_with_spin_orbit_eV": 3.44, "least_direct_gap_with_spin_orbit_eV": 3.55}, "structure": {"cell": {"a": 5.702, "c": 7.348}, "sites": [["Tl", "1a", 0, 0, 0], ["Rh", "1b", 0, 0, 0.5], ["Mo", "2d", "1/3", "2/3", 0.2661], ["O", "2d", "1/3", "2/3", 0.0315], ["O", "6i", 0.1617, 0.8383, 0.3399]], "relaxed_in": "r²SCAN", "starting_structure": "a calculated one from the Alexandria database"}, "ground_state": {"method": "r²SCAN", "program": "dft", "energy_above_hull_meV_per_atom": 19, "band_gap_eV": 2.07, "band_gap_with_spin_orbit_eV": 2.06, "magnetic_order": "none"}, "run_times": {"this_property": ["HSE06 single point with band energies, 2 runs (12 atoms): 8 s (18 k-points, bands at 3 k-points) and 29 s (48 k-points, bands at 6 k-points) on 16 vCPUs.", "HSE06+SOC single point with band energies (12 atoms, 18 k-points, bands at 3 k-points): 99 s on 16 vCPUs (Intel Xeon).", "Together these used 36 vCPU-minutes."]}}